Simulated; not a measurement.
{"formula": "Ca2YZn4Si4", "space_group": "Immm", "property": "Bader charges", "method": {"name": "r²SCAN, with Bader's analysis of the density", "program": "our DFT code", "known_error": "In our tests on over 100 crystals, our DFT code's and VASP's mean charges of an element differed by 0.01 e in the median, and by about 0.3 e at most, in perchlorates, where our DFT code's match a calculation with all the electrons."}, "notes": ["Sites are numbered by element in the order of the structure's list, and are given only where an element's atoms differ by 0.05 e or more.", "A Bader charge is not an oxidation state: in a salt it's usually smaller, and in an alloy it also counts how the atoms share the space.", "Our own script averages the atoms' charges, and gives any maximum of the density on a bond between two like atoms of a non-metal or metalloid to those atoms.", "Electrons between the atoms, as in an electride, count as an atom's unless the density has a maximum there."], "structure": {"cell": {"a": 4.117, "b": 4.11, "c": 24.719}, "sites": [["Ca", "4i", 0, 0, 0.3545], ["Y", "2b", 0, 0.5, 0.5], ["Zn", "4i", 0, 0, 0.0946], ["Zn", "4j", 0.5, 0, 0.2503], ["Si", "4i", 0, 0, 0.1911], ["Si", "4j", 0.5, 0, 0.4531]], "relaxed_in": "r²SCAN", "starting_structure": "a calculated one from the Open Quantum Materials Database"}, "values": {"mean_charges_e": {"Ca": 1.39, "Y": 1.66, "Zn": -0.21, "Si": -0.9}, "charges_of_unlike_sites_e": {"Zn1": -0.49, "Zn2": 0.08, "Si1": -0.88, "Si2": -0.93}, "mean_basin_volumes_Å3": {"Ca": 13.8, "Y": 16.5, "Zn": 17.9, "Si": 23.4}}, "ground_state": {"method": "r²SCAN", "program": "our DFT code", "energy_above_hull_meV_per_atom": 5, "magnetic_order": "none"}, "run_times": {"this_property": ["Our DFT code, r²SCAN single point with Bader charges (11 atoms, 560 k-points): 13 s on 16 vCPUs (AMD EPYC)."]}}